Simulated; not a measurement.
{"formula": "Li3Ni2CoO6", "space_group": "C2/m", "property": "Bader charges", "method": {"name": "r²SCAN+U (U = 2.4 eV on Ni and 2.3 eV on Co), with Bader's analysis of the density", "program": "our DFT code", "known_error": "In our tests on over 100 crystals, our DFT code's and VASP's mean charges of an element differed by 0.01 e in the median, and by about 0.3 e at most, in perchlorates, where our DFT code's match a calculation with all the electrons."}, "notes": ["Sites are numbered by element in the order of the structure's list, and are given only where an element's atoms differ by 0.05 e or more.", "A Bader charge is not an oxidation state: in a salt it's usually smaller, and in an alloy it also counts how the atoms share the space.", "Our own script averages the atoms' charges, and gives any maximum of the density on a bond between two like atoms of a non-metal or metalloid to those atoms.", "The remaining notes are on the crystal's structure and ground state.", "In our tests on oxides, the gap in r²SCAN with a U missed measured ones by 0.5 eV on average, and was about as often too wide as too narrow.", "r²SCAN+U can choose the wrong magnetic order, or give one to a crystal that really has none."], "structure": {"cell": {"a": 12.913, "b": 2.787, "c": 5.667, "beta": 103.15}, "sites": [["Li", "2a", 0, 0, 0], ["Li", "4i", 0.3411, 0, 0.6745], ["Ni", "4i", 0.3368, 0, 0.1644], ["Co", "2c", 0, 0, 0.5], ["O", "4i", 0.1536, 0, 0.6019], ["O", "4i", 0.1693, 0, 0.066], ["O", "4i", 0.4986, 0, 0.7296]], "relaxed_in": "r²SCAN+U (U = 2.4 eV on Ni and 2.3 eV on Co)", "starting_structure": "a calculated one from the Materials Project"}, "values": {"mean_charges_e": {"Li": 0.9, "Ni": 1.43, "Co": 1.49, "O": -1.18}, "charges_of_unlike_sites_e": {"O1": -1.13, "O2": -1.17, "O3": -1.23}, "mean_basin_volumes_Å3": {"Li": 2.9, "Ni": 7.4, "Co": 7.0, "O": 11.5}}, "ground_state": {"method": "r²SCAN+U", "program": "our DFT code", "energy_above_hull_meV_per_atom": 14, "magnetic_order": "antiferromagnetic"}, "run_times": {"this_property": ["Our DFT code, r²SCAN+U single point with Bader charges (24 atoms, 240 k-points, spin-polarised): 1.9 min on 16 vCPUs (Intel Xeon)."]}}